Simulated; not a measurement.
{"formula": "CsScH2As2O8", "space_group": "P2_1/c", "property": "refractive index and optical absorption", "method": {"name": "r²SCAN by independent particles, moved to HSE06's gap, without excitons, local fields, phonons or spin–orbit coupling", "program": "dft", "known_error": "In our tests on 54 crystals with direct gaps over 1.2 eV, it missed the refractive index measured below the gap by 3% on average, while Abbe numbers were about a quarter too high, and absorption near the edge was often only half the measured."}, "notes": ["The onsets share the error of HSE06's gap. In our tests on 19 crystals other than halides to which it gave over 6 eV, HSE06 missed the measured gap, mostly an edge of absorption, by 0.65 eV on average, and was usually too narrow.", "The remaining notes are on the crystal's structure and ground state.", "The gap in r²SCAN is typically 20 to 30% too narrow, by our tests."], "values": {"refractive_index_at_long_wavelengths": 1.69, "electronic_permittivity": 2.85, "refractive_index_at_589_nm": 1.71, "refractive_index_at_589_nm_by_polarisation": {"at 25° from c": 1.7, "along b": 1.7, "at 31° from a": 1.72}, "birefringence_at_long_wavelengths": 0.021, "birefringence_at_589_nm": 0.022, "abbe_number": 52, "onset_of_direct_absorption_at_1_per_μm_eV": 6.45, "onset_above_band_gap_eV": 0.44, "onset_of_direct_absorption_at_10_per_μm_eV": 6.93, "direct_absorption_at_589_nm_per_μm": 0, "efficiency_of_an_ideal_solar_cell_0.5_μm_thick_by_direct_absorption_percent": 0.0}, "structure": {"cell": {"a": 5.559, "b": 9.405, "c": 15.026, "beta": 95.66}, "sites": [["Cs", "4e", 0.2338, 0.0048, 0.3925], ["Sc", "4e", 0.2459, 0.0351, 0.8466], ["H", "4e", 0.243, 0.7076, 0.5378], ["H", "4e", 0.3279, 0.1916, 0.6718], ["As", "4e", 0.2143, 0.1499, 0.0595], ["As", "4e", 0.2785, 0.7503, 0.1892], ["O", "4e", 0.0713, 0.6308, 0.7123], ["O", "4e", 0.0749, 0.6141, 0.4241], ["O", "4e", 0.229, 0.5914, 0.2327], ["O", "4e", 0.2418, 0.1794, 0.9518], ["O", "4e", 0.2579, 0.7072, 0.0753], ["O", "4e", 0.2809, 0.183, 0.6062], ["O", "4e", 0.4102, 0.0317, 0.1063], ["O", "4e", 0.4374, 0.1955, 0.7792]], "relaxed_in": "r²SCAN", "starting_structure": "a measured one from the Crystallography Open Database"}, "ground_state": {"method": "r²SCAN", "program": "dft", "energy_above_hull_meV_per_atom": 0, "magnetic_order": "none"}, "notes_on_the_results": {"notes": ["Every transition is moved up by 1.22 eV, which makes the least direct gap 6.01 eV, as in HSE06. That is also its band gap.", "The transition across r²SCAN's least direct gap, at Γ, is forbidden or nearly so: its Kane energy 2|p|²/m is under 0.01 eV. The first transition at that point whose mean Kane energy is 1 eV or more lies 0.79 eV higher.", "Direct absorption that is under 1 per μm, but can still matter in a thick piece, begins at the least direct gap of 6.01 eV.", "Some polarisation reaches 1 per μm at 6.35 eV, and at 6.69 eV all of them do, a spread of 0.33 eV. The first polarisation lies at 11° from a and the last at 24° from c, 82° apart.", "Up to 13 eV, the mean ε₂, smoothed by 0.1 eV, has peaks of 2.9 at 8.0 eV, 2.5 at 10.1 eV and 2.9 at 11.0 eV."]}, "run_times": {"this_property": ["HSE06 single point with band energies (56 atoms, 6 k-points, bands at 6 k-points): 88 s on 16 vCPUs (Intel Xeon).", "r²SCAN single point with independent-particle optics (56 atoms, 30 k-points, 387 bands, k·p interpolation between the k-points): 69 s on 16 vCPUs (AMD EPYC).", "r²SCAN single point with independent-particle optics (56 atoms, 30 k-points, 1 k-point for the optics, 125 empty bands): 85 s on 16 vCPUs (Intel Xeon).", "Together these used 65 vCPU-minutes."]}}